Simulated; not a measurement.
{"material": "IrSi on CdS(10-10)", "family": "semiconductors under one contact", "design": {"semiconductor": "CdS", "face": "(10-10)", "contact": "IrSi"}, "name": "IrSi on CdS(10-10)", "semiconductor": "CdS", "semiconductor_face": "(10-10)", "contact": "IrSi", "contact_structure": "MnP type", "contact_space_group": "Pnma", "spin": "none, so any magnetic order is left out", "terminating_element": null, "segregated_element": null, "method": "Periodic cells of alternating semiconductor and contact, each with two interfaces and its own orientation of the contact, which takes the strain. The learned potential PET-MAD chose each cell's endings and arrangement. Our DFT code then relaxed all but the semiconductor's middle in r²SCAN (PAW, 480 eV). A barrier joins r²SCAN's Fermi level to the bulk's HSE06 band edges through the electrostatic potential in that middle, with spin–orbit coupling in the valence edge. It and the interface energy are means of the cell's two interfaces. The interface energy is against the bulk semiconductor and the strained contact, whose strain energy is the learned potential's, at the chemical potentials given, which are in the middle of any range that is left free, and against the pure element for any added atoms. That with no reservoir has each cell at the potentials that favour it least, of those that the two crystals allow. A relaxation has settled once its forces are under 0.12 eV/Å and the next step promises under 0.03 eV, or once they are under 0.35 eV/Å and two steps have gained under 0.03 eV.", "check_against_measurements": {"summary": "The calculated electron barriers were compared with 84 published values, for cleanly laid metals and a few silicides on 16 semiconductors, and their difference between two semiconductors under one contact was 0.42 eV off (root mean square), or 0.38 eV without two partly finished cases. Diamond, SiC, GaN and ZnO were then set aside, as their barriers had been 0.6 to 1.2 eV off in separate checks of changing the contact, and on the other eleven it was 0.30 eV off, against 0.58 eV for predicting none, with barriers that were 0.16 eV too low on average, and nearly 0.4 eV on ZnS, ZnTe and CdTe. The difference between two contacts on one III–V crystal was worse than predicting none, and so was that between two nitrides or other such compounds on Si or Ge. On Ge, counting a later comparison, six of the seven contacts that were calculated under 0.35 eV measure 0.49 to 0.60. The ordered alloys, InAs, GaSb, AlSb, AlP, BP, BAs, BeTe, CdSe, the polar faces of CdS, compound contacts on any of these but Si and Ge, hole barriers, interface energies and the effect of changing the face are unchecked.", "properties": {"electron barrier": {"bar": "missed, with an error in a change of 0.42 eV, against a bar of 0.40 and 1.50 for predicting no change, once two partly finished cases are counted", "least_change_taken_as_resolved": "0.45 eV"}}, "failed": {"a barrier's change between two contacts on one III–V crystal": "an error in a change of 0.22 eV, against a bar of 0.40 and 0.17 for predicting no change", "a barrier's change between two nitrides or other such compounds on Si or Ge": "an error in a change of 0.36 eV, against a bar of 0.40 and 0.26 for predicting no change"}}, "notes": ["every interface is clean and at 0 K; the search lets the outer 3 to 4 Å of each crystal mix, which for a reactive metal can take up most or all of the contact, as that may be only 11 Å thick", "the search is short and can miss the lowest arrangement, and the barriers have no image lowering or band bending", "the k-mesh is shifted to leave out the zone's centre, so states at a band's very edge aren't sampled; a negative barrier means that the Fermi level lies in the band, and its size is rough", "VASP supplied the band edges' small steps from the k-mesh to the true extrema, and the spin–orbit shift"], "caution": "Some of these results are doubtful; see the notes after them.", "electron_barrier_eV": 0.46, "hole_barrier_eV": 1.7, "hse06_band_gap_eV": 2.16, "interface_energy_J_per_m2": 1.67, "interface_energy_with_no_reservoir_J_per_m2": 1.96, "values_are": "means over the cells", "cells_without_a_result": 0, "barrier_standard_error_eV": 0.08, "barrier_standard_error_is": "from the 0.14 eV by which such a contact's cells usually scatter", "chemical_potentials_against_the_elements_eV": {"Cd": -0.81, "S": -0.81, "Ir": -0.73, "Si": -0.73}, "cells": [{"contact_face": "(101)", "contact_strains_percent": [4.1, -0.3], "area_angstrom2": 56.5, "formula": "Cd28Ir32S28Si32", "electron_barrier_eV": 0.43, "hole_barrier_eV": 1.74, "interface_energy_J_per_m2": 1.62, "k_mesh": [4, 4, 1], "largest_force_eV_per_angstrom": 0.081, "relaxation_settled": true, "thickest_mixed_layer_angstrom": 0.0, "contact_atoms": 64, "contact_atoms_over_3.6_angstrom_from_the_semiconductors": 50, "structure_from_the_learned_potential": {"lattice_angstrom": [[0.0, 6.778, 0.0], [-8.341, 0.0, 0.0], [-1.547, 1.662, 41.991]], "species": ["Ir", "Ir", "Ir", "Ir", "Si", "Si", "Si", "Si", "Si", "Si", "Si", "Si", "Ir", "Ir", "Ir", "Ir", "S", "Cd", "S", "Cd", "Cd", "Cd", "S", "S", "S", "S", "Cd", "Cd", "Cd", "S", "Cd", "S", "Cd", "S", "Cd", "S", "Cd", "S", "Cd", "S", "Cd", "S", "Cd", "S", "Cd", "S", "Cd", "S", "Cd", "S", "Cd", "S", "Cd", "S", "Cd", "S", "Cd", "S", "Cd", "S", "Cd", "Cd", "S", "S", "S", "S", "Cd", "Cd", "Cd", "S", "Cd", "S", "Ir", "Ir", "Ir", "Ir", "Si", "Si", "Si", "Si", "Si", "Si", "Si", "Si", "Ir", "Ir", "Ir", "Ir", "Ir", "Ir", "Ir", "Ir", "Si", "Si", "Si", "Si", "Si", "Si", "Si", "Si", "Ir", "Ir", "Ir", "Ir", "Ir", "Ir", "Ir", "Ir", "Si", "Si", "Si", "Si", "Si", "Si", "Si", "Si", "Ir", "Ir", "Ir", "Ir"], "cartesian_positions_angstrom": [[-1.725, 3.924, -16.092], [-5.95, 5.65, -16.087], [-5.965, 2.208, -16.082], [-1.823, 0.552, -16.033], [-7.674, 0.543, -15.945], [-7.625, 3.934, -15.877], [-4.101, 3.929, -15.405], [-4.188, 0.54, -15.171], [-2.184, 5.594, -14.362], [-2.17, 2.279, -14.346], [-6.95, 5.675, -13.834], [-6.985, 2.225, -13.815], [-0.29, 0.552, -13.802], [-4.561, 2.419, -13.698], [-4.56, 5.439, -13.678], [-0.346, 3.98, -13.694], [-4.225, 3.91, -11.843], [-3.998, 0.473, -11.707], [0.008, 4.279, -11.363], [-8.023, 0.149, -11.201], [-2.123, 3.427, -10.319], [-6.224, 3.393, -10.26], [-1.961, 0.872, -10.248], [-5.959, 0.87, -10.038], [-2.124, 4.246, -7.894], [-6.272, 4.236, -7.842], [-2.093, 0.028, -7.854], [-6.226, 6.781, -7.678], [-8.379, 3.418, -6.645], [-8.358, 0.854, -6.61], [-4.184, 3.421, -6.629], [-4.116, 0.867, -6.576], [-4.17, 0.003, -4.214], [-4.17, 4.226, -4.214], [-8.341, 0.003, -4.214], [-8.341, 4.226, -4.214], [-6.256, 3.392, -3.01], [-6.256, 0.837, -3.01], [-2.085, 3.392, -3.01], [-2.085, 0.837, -3.01], [-2.085, 0.003, -0.602], [-2.085, 4.226, -0.602], [-6.256, 0.003, -0.602], [-6.256, 4.226, -0.602], [-4.17, 3.392, 0.602], [-4.17, 0.837, 0.602], [-8.341, 3.392, 0.602], [-8.341, 0.837, 0.602], [-8.341, 0.003, 3.01], [-8.341, 4.226, 3.01], [-4.17, 0.003, 3.01], [-4.17, 4.226, 3.01], [-2.085, 3.392, 4.214], [-2.085, 0.837, 4.214], [-6.256, 3.392, 4.214], [-6.256, 0.837, 4.214], [-6.232, 0.029, 6.626], [-6.295, 4.252, 6.578], [-2.04, 0.026, 6.643], [-2.058, 4.238, 6.611], [-4.187, 3.387, 7.682], [-8.319, 3.409, 7.847], [-4.146, 0.841, 7.845], [-8.293, 0.851, 7.892], [-4.453, 4.246, 10.043], [-0.111, 4.252, 10.24], [-4.185, 6.766, 10.26], [-8.291, 0.03, 10.314], [-2.384, 3.526, 11.201], [-2.082, 0.88, 11.363], [-6.421, 3.848, 11.708], [-6.188, 0.5, 11.842], [-1.728, 0.576, 13.697], [-5.855, 2.038, 13.678], [-5.85, 5.783, 13.697], [-1.785, 3.908, 13.804], [-3.428, 5.59, 13.815], [-3.472, 2.265, 13.832], [-8.244, 5.647, 14.351], [-8.228, 2.187, 14.367], [-6.229, 3.911, 15.175], [-6.315, 0.522, 15.403], [-2.789, 0.524, 15.874], [-2.744, 3.911, 15.944], [-4.448, 5.581, 16.086], [-0.253, 3.924, 16.036], [-4.466, 2.239, 16.089], [-0.346, 0.516, 16.096], [-6.429, 3.909, 17.729], [-6.449, 0.516, 17.776], [-2.249, 5.595, 17.784], [-2.25, 2.224, 17.778], [-8.134, 5.591, 17.903], [-8.132, 2.227, 17.896], [-4.627, 5.594, 18.505], [-4.627, 2.221, 18.506], [-2.644, 3.908, 19.421], [-2.637, 0.522, 19.417], [-7.46, 3.909, 19.968], [-7.477, 0.515, 20.005], [-5.017, 3.908, 20.139], [-5.013, 0.521, 20.133], [-0.814, 5.593, 20.156], [-0.81, 2.222, 20.148], [-2.812, 3.892, 21.844], [-2.807, 0.523, 21.841], [-6.947, 5.594, 21.861], [-6.944, 2.213, 21.852], [-4.486, 5.6, 21.986], [-4.505, 2.207, 22.022], [-0.985, 5.597, 22.578], [-0.978, 2.21, 22.571], [-7.339, 3.896, 23.493], [-7.334, 0.523, 23.484], [-3.832, 3.888, 24.089], [-3.829, 0.527, 24.094], [-1.372, 3.895, 24.212], [-1.37, 0.526, 24.214], [-5.513, 5.596, 24.216], [-5.535, 2.208, 24.264]]}, "structure_relaxed_in_r2scan": {"lattice_angstrom": [[0.0, 6.778, 0.0], [-8.341, 0.0, 0.0], [-1.537, 1.666, 42.066]], "species": ["Ir", "Ir", "Ir", "Ir", "Si", "Si", "Si", "Si", "Si", "Si", "Si", "Si", "Ir", "Ir", "Ir", "Ir", "S", "Cd", "S", "Cd", "Cd", "Cd", "S", "S", "S", "S", "Cd", "Cd", "Cd", "S", "Cd", "S", "Cd", "S", "Cd", "S", "Cd", "S", "Cd", "S", "Cd", "S", "Cd", "S", "Cd", "S", "Cd", "S", "Cd", "S", "Cd", "S", "Cd", "S", "Cd", "S", "Cd", "S", "Cd", "S", "Cd", "Cd", "S", "S", "S", "S", "Cd", "Cd", "Cd", "S", "Cd", "S", "Ir", "Ir", "Ir", "Ir", "Si", "Si", "Si", "Si", "Si", "Si", "Si", "Si", "Ir", "Ir", "Ir", "Ir", "Ir", "Ir", "Ir", "Ir", "Si", "Si", "Si", "Si", "Si", "Si", "Si", "Si", "Ir", "Ir", "Ir", "Ir", "Ir", "Ir", "Ir", "Ir", "Si", "Si", "Si", "Si", "Si", "Si", "Si", "Si", "Ir", "Ir", "Ir", "Ir"], "cartesian_positions_angstrom": [[-1.696, 3.903, -16.131], [-5.892, 5.659, -16.112], [-5.903, 2.206, -16.102], [-1.798, 0.567, -16.023], [-7.642, 0.543, -16.007], [-7.589, 3.937, -15.922], [-4.055, 3.929, -15.472], [-4.15, 0.553, -15.227], [-2.134, 5.58, -14.468], [-2.124, 2.282, -14.416], [-6.889, 5.679, -13.912], [-6.91, 2.246, -13.895], [-0.206, 0.58, -13.83], [-4.498, 2.465, -13.666], [-4.493, 5.411, -13.667], [-0.285, 3.984, -13.688], [-4.302, 3.937, -11.788], [-4.029, 0.495, -11.737], [-0.045, 4.273, -11.348], [-8.054, 0.134, -11.224], [-2.175, 3.398, -10.308], [-6.301, 3.378, -10.214], [-1.993, 0.851, -10.239], [-5.976, 0.863, -10.038], [-2.132, 4.232, -7.885], [-6.278, 4.237, -7.812], [-2.098, 0.011, -7.848], [-6.226, 6.78, -7.685], [-8.389, 3.406, -6.636], [-8.362, 0.847, -6.613], [-4.187, 3.409, -6.62], [-4.122, 0.863, -6.575], [-4.17, 0.003, -4.214], [-4.17, 4.226, -4.214], [-8.341, 0.003, -4.214], [-8.341, 4.226, -4.214], [-6.256, 3.392, -3.01], [-6.256, 0.837, -3.01], [-2.085, 3.392, -3.01], [-2.085, 0.837, -3.01], [-2.085, 0.003, -0.602], [-2.085, 4.226, -0.602], [-6.256, 0.003, -0.602], [-6.256, 4.226, -0.602], [-4.17, 3.392, 0.602], [-4.17, 0.837, 0.602], [-8.341, 3.392, 0.602], [-8.341, 0.837, 0.602], [-8.341, 0.003, 3.01], [-8.341, 4.226, 3.01], [-4.17, 0.003, 3.01], [-4.17, 4.226, 3.01], [-2.085, 3.392, 4.214], [-2.085, 0.837, 4.214], [-6.256, 3.392, 4.214], [-6.256, 0.837, 4.214], [-6.23, 0.013, 6.615], [-6.297, 4.246, 6.574], [-2.028, 0.01, 6.631], [-2.056, 4.231, 6.612], [-4.191, 3.38, 7.675], [-8.319, 3.388, 7.84], [-4.139, 0.839, 7.804], [-8.285, 0.834, 7.877], [-4.443, 4.236, 10.027], [-0.085, 4.224, 10.229], [-4.117, 6.749, 10.2], [-8.241, -0.008, 10.294], [-2.365, 3.505, 11.206], [-2.031, 0.867, 11.327], [-6.39, 3.861, 11.721], [-6.115, 0.526, 11.771], [-1.788, 0.575, 13.665], [-5.924, 2.0, 13.647], [-5.916, 5.829, 13.647], [-1.869, 3.939, 13.811], [-3.503, 5.61, 13.876], [-3.529, 2.266, 13.89], [-8.293, 5.646, 14.397], [-8.283, 2.167, 14.445], [-6.266, 3.919, 15.205], [-6.362, 0.515, 15.45], [-2.827, 0.521, 15.899], [-2.773, 3.906, 15.987], [-4.51, 5.569, 16.084], [-0.277, 3.928, 16.002], [-4.524, 2.244, 16.088], [-0.379, 0.492, 16.11], [-6.445, 3.911, 17.733], [-6.46, 0.516, 17.8], [-2.258, 5.6, 17.777], [-2.255, 2.207, 17.766], [-8.146, 5.588, 17.969], [-8.146, 2.225, 17.958], [-4.612, 5.586, 18.527], [-4.615, 2.223, 18.522], [-2.671, 3.902, 19.437], [-2.667, 0.517, 19.446], [-7.452, 3.904, 19.971], [-7.478, 0.517, 20.02], [-5.019, 3.901, 20.171], [-5.014, 0.519, 20.165], [-0.837, 5.588, 20.18], [-0.838, 2.222, 20.176], [-2.769, 3.897, 21.864], [-2.771, 0.522, 21.868], [-6.934, 5.592, 21.879], [-6.928, 2.216, 21.871], [-4.472, 5.598, 22.025], [-4.493, 2.211, 22.07], [-0.938, 5.595, 22.601], [-0.937, 2.21, 22.602], [-7.34, 3.891, 23.525], [-7.327, 0.529, 23.515], [-3.799, 3.89, 24.073], [-3.803, 0.528, 24.087], [-1.349, 3.902, 24.272], [-1.352, 0.513, 24.272], [-5.489, 5.592, 24.244], [-5.504, 2.217, 24.309]]}}, {"contact_face": "(100)", "contact_strains_percent": [4.1, -0.2], "area_angstrom2": 84.8, "formula": "Cd41Ir40S46Si43", "electron_barrier_eV": 0.59, "hole_barrier_eV": 1.58, "interface_energy_J_per_m2": 1.62, "rough_electron_barriers_at_the_semiconductors_upper_and_lower_faces_from_the_field_in_its_middle_eV": [0.36, 0.82], "depth_of_the_deepest_atom_whose_bonding_differs_from_the_bulks_angstrom": 4.0, "k_mesh": [4, 2, 1], "largest_force_eV_per_angstrom": 0.062, "relaxation_settled": true, "thickest_mixed_layer_angstrom": 0.7, "contact_atoms": 83, "contact_atoms_over_3.6_angstrom_from_the_semiconductors": 56, "structure_from_the_learned_potential": {"lattice_angstrom": [[0.0, 6.778, 0.0], [-12.511, 0.0, 0.0], [-0.436, 1.947, 40.427]], "species": ["Si", "Si", "Si", "Si", "Ir", "Ir", "Ir", "Ir", "Ir", "Ir", "Ir", "Ir", "Si", "Si", "Si", "Si", "Si", "S", "Si", "Si", "S", "S", "S", "Cd", "Cd", "S", "S", "Cd", "S", "S", "S", "Cd", "Cd", "Cd", "S", "Cd", "S", "Cd", "S", "Cd", "S", "Cd", "S", "Cd", "S", "Cd", "S", "Cd", "S", "Cd", "S", "Cd", "S", "Cd", "S", "Cd", "S", "Cd", "S", "Cd", "S", "Cd", "S", "Cd", "S", "Cd", "S", "Cd", "S", "Cd", "S", "Cd", "S", "Cd", "S", "Cd", "S", "Cd", "S", "Cd", "S", "S", "Cd", "Cd", "S", "Cd", "S", "Cd", "S", "S", "Cd", "S", "Cd", "S", "Cd", "Cd", "Cd", "S", "S", "S", "Cd", "S", "Cd", "Cd", "S", "S", "Si", "Si", "Si", "Si", "Ir", "Ir", "Ir", "Ir", "Ir", "Ir", "Ir", "Ir", "Si", "Si", "Si", "Si", "Si", "Si", "Si", "Si", "Ir", "Ir", "Ir", "Ir", "Ir", "Ir", "Ir", "Ir", "Si", "Si", "Si", "Si", "Si", "Si", "Si", "Si", "Ir", "Ir", "Ir", "Ir", "Ir", "Ir", "Ir", "Ir", "Si", "Si", "Si", "Si", "Si", "Si", "Si", "Si", "Ir", "Ir", "Ir", "Ir", "Ir", "Ir", "Ir", "Ir", "Si", "Si", "Si", "Si"], "cartesian_positions_angstrom": [[-1.051, 3.313, -14.465], [-7.414, 6.651, -14.459], [-1.299, 6.739, -14.396], [-7.534, 3.23, -14.294], [-2.643, 1.83, -13.447], [-8.838, 1.399, -13.425], [-5.079, -0.011, -13.467], [-5.195, 3.129, -13.414], [-8.792, 5.052, -13.372], [-2.617, 4.84, -13.391], [-11.345, 3.273, -13.39], [-11.516, 0.082, -13.386], [-6.424, 5.006, -12.602], [-0.269, 5.048, -12.563], [-0.395, 1.696, -12.427], [-6.633, 1.444, -12.374], [-3.246, 6.732, -12.045], [-3.509, 3.322, -11.826], [-10.023, 0.479, -11.628], [-10.844, 3.614, -11.15], [-9.226, 5.183, -10.976], [-12.533, 4.76, -10.377], [-6.847, 1.496, -10.211], [-6.532, 4.045, -10.196], [-1.492, 2.436, -10.044], [-3.129, 0.324, -9.97], [-10.422, 1.814, -9.919], [-6.15, 0.222, -8.044], [-2.072, 3.818, -7.865], [-10.413, 4.295, -7.787], [-6.2, 4.434, -7.753], [-2.087, 6.328, -7.726], [-10.367, 6.721, -7.395], [-8.343, 3.5, -6.661], [-8.222, 0.933, -6.611], [-4.188, 3.314, -6.591], [-4.114, 0.761, -6.624], [-12.415, 3.375, -6.596], [-12.607, 0.773, -6.662], [-4.17, 0.003, -4.214], [-4.17, 4.226, -4.214], [-12.511, 0.003, -4.214], [-12.511, 4.226, -4.214], [-8.341, 0.003, -4.214], [-8.341, 4.226, -4.214], [-6.256, 3.392, -3.01], [-6.256, 0.837, -3.01], [-2.085, 3.392, -3.01], [-2.085, 0.837, -3.01], [-10.426, 3.392, -3.01], [-10.426, 0.837, -3.01], [-2.085, 0.003, -0.602], [-2.085, 4.226, -0.602], [-10.426, 0.003, -0.602], [-10.426, 4.226, -0.602], [-6.256, 0.003, -0.602], [-6.256, 4.226, -0.602], [-4.17, 3.392, 0.602], [-4.17, 0.837, 0.602], [-12.511, 3.392, 0.602], [-12.511, 0.837, 0.602], [-8.341, 3.392, 0.602], [-8.341, 0.837, 0.602], [-12.511, 0.003, 3.01], [-12.511, 4.226, 3.01], [-8.341, 0.003, 3.01], [-8.341, 4.226, 3.01], [-4.17, 0.003, 3.01], [-4.17, 4.226, 3.01], [-2.085, 3.392, 4.214], [-2.085, 0.837, 4.214], [-10.426, 3.392, 4.214], [-10.426, 0.837, 4.214], [-6.256, 3.392, 4.214], [-6.256, 0.837, 4.214], [-10.366, 0.019, 6.62], [-10.38, 4.241, 6.582], [-6.342, 0.003, 6.603], [-6.271, 4.225, 6.618], [-2.071, -0.0, 6.607], [-2.072, 4.218, 6.648], [-4.212, 0.853, 7.721], [-12.446, 3.375, 7.752], [-8.348, 3.365, 7.798], [-12.481, 0.827, 7.778], [-4.186, 3.406, 7.799], [-8.338, 0.807, 7.983], [-4.332, 0.052, 10.086], [-12.247, 4.225, 10.137], [-8.331, 4.196, 10.189], [-12.411, 6.768, 10.177], [-4.259, 4.271, 10.234], [-8.339, 6.726, 10.431], [-2.12, 1.078, 10.971], [-2.008, 3.61, 11.141], [-6.241, 3.298, 11.465], [-10.288, 3.328, 11.608], [-10.474, 0.777, 11.635], [-6.176, 0.716, 11.702], [-1.063, 4.961, 13.072], [-2.49, 0.383, 13.268], [-7.868, 3.598, 13.447], [-10.98, 0.141, 14.073], [-5.339, 0.182, 14.103], [-4.681, 3.585, 14.46], [-10.979, 3.522, 14.513], [-7.813, 2.042, 15.138], [-1.544, 5.109, 15.159], [-7.906, 5.108, 15.222], [-1.703, 1.894, 15.455], [-2.982, 0.036, 15.921], [-9.038, 0.237, 15.946], [-5.575, 2.116, 16.07], [-5.65, 5.027, 16.069], [-11.951, 2.026, 16.082], [-3.095, 3.636, 16.126], [-11.824, 5.045, 16.117], [-9.437, 3.472, 16.239], [-6.836, 0.183, 16.99], [-0.634, 0.1, 16.996], [-7.111, 3.538, 17.194], [-0.791, 3.592, 17.227], [-10.107, 5.258, 17.882], [-3.876, 1.854, 17.855], [-10.166, 1.801, 17.866], [-3.903, 5.284, 17.853], [-8.745, 3.52, 18.89], [-2.496, 3.572, 18.844], [-8.733, 0.17, 18.75], [-2.487, 0.163, 18.737], [-12.405, 5.304, 18.846], [-6.159, 5.293, 18.82], [-12.42, 1.794, 18.821], [-6.151, 1.816, 18.811], [-11.054, 3.541, 19.825], [-4.788, 3.556, 19.815], [-10.976, 0.164, 19.832], [-4.734, 0.163, 19.813], [-7.898, 5.242, 20.55], [-1.628, 5.254, 20.571], [-7.878, 1.848, 20.56], [-1.638, 1.856, 20.554], [-9.282, 3.54, 21.552], [-3.017, 3.558, 21.542], [-9.256, 0.163, 21.523], [-3.006, 0.166, 21.52], [-11.874, 5.258, 21.561], [-5.626, 5.252, 21.558], [-11.876, 1.849, 21.558], [-5.614, 1.849, 21.532], [-0.748, 3.547, 22.538], [-7.012, 3.552, 22.515], [-0.76, 0.172, 22.548], [-7.014, 0.154, 22.535], [-10.118, 5.249, 23.272], [-3.904, 5.255, 23.286], [-10.138, 1.856, 23.291], [-3.886, 1.856, 23.264], [-8.738, 3.569, 24.245], [-2.508, 3.552, 24.261], [-8.758, 0.161, 24.273], [-2.517, 0.174, 24.283], [-12.381, 5.273, 24.268], [-6.205, 5.241, 24.298], [-12.433, 1.84, 24.289], [-6.183, 1.836, 24.23], [-10.999, 3.543, 25.195], [-4.788, 3.544, 25.163], [-10.995, 0.184, 25.29], [-4.806, 0.151, 25.23]]}, "structure_relaxed_in_r2scan": {"lattice_angstrom": [[0.0, 6.778, 0.0], [-12.511, 0.0, 0.0], [-0.434, 1.959, 40.493]], "species": ["Si", "Si", "Si", "Si", "Ir", "Ir", "Ir", "Ir", "Ir", "Ir", "Ir", "Ir", "Si", "Si", "Si", "Si", "Si", "S", "Si", "Si", "S", "S", "S", "Cd", "Cd", "S", "S", "Cd", "S", "S", "S", "Cd", "Cd", "Cd", "S", "Cd", "S", "Cd", "S", "Cd", "S", "Cd", "S", "Cd", "S", "Cd", "S", "Cd", "S", "Cd", "S", "Cd", "S", "Cd", "S", "Cd", "S", "Cd", "S", "Cd", "S", "Cd", "S", "Cd", "S", "Cd", "S", "Cd", "S", "Cd", "S", "Cd", "S", "Cd", "S", "Cd", "S", "Cd", "S", "Cd", "S", "S", "Cd", "Cd", "S", "Cd", "S", "Cd", "S", "S", "Cd", "S", "Cd", "S", "Cd", "Cd", "Cd", "S", "S", "S", "Cd", "S", "Cd", "Cd", "S", "S", "Si", "Si", "Si", "Si", "Ir", "Ir", "Ir", "Ir", "Ir", "Ir", "Ir", "Ir", "Si", "Si", "Si", "Si", "Si", "Si", "Si", "Si", "Ir", "Ir", "Ir", "Ir", "Ir", "Ir", "Ir", "Ir", "Si", "Si", "Si", "Si", "Si", "Si", "Si", "Si", "Ir", "Ir", "Ir", "Ir", "Ir", "Ir", "Ir", "Ir", "Si", "Si", "Si", "Si", "Si", "Si", "Si", "Si", "Ir", "Ir", "Ir", "Ir", "Ir", "Ir", "Ir", "Ir", "Si", "Si", "Si", "Si"], "cartesian_positions_angstrom": [[-1.032, 3.296, -14.452], [-7.395, 6.624, -14.428], [-1.289, 6.733, -14.399], [-7.481, 3.216, -14.314], [-2.644, 1.829, -13.476], [-8.824, 1.403, -13.427], [-5.105, 0.002, -13.482], [-5.206, 3.118, -13.448], [-8.772, 5.003, -13.373], [-2.575, 4.823, -13.404], [-11.363, 3.315, -13.384], [-11.54, 0.08, -13.401], [-6.414, 4.984, -12.546], [-0.288, 5.064, -12.555], [-0.404, 1.693, -12.419], [-6.633, 1.457, -12.36], [-3.254, 6.725, -12.075], [-3.508, 3.318, -11.852], [-10.056, 0.491, -11.649], [-10.871, 3.648, -11.136], [-9.242, 5.189, -10.985], [-12.557, 4.788, -10.364], [-6.806, 1.544, -10.204], [-6.523, 4.127, -10.144], [-1.474, 2.427, -10.034], [-3.133, 0.326, -9.996], [-10.438, 1.827, -9.94], [-6.154, 0.211, -8.047], [-2.072, 3.831, -7.854], [-10.417, 4.308, -7.789], [-6.204, 4.435, -7.693], [-2.084, 6.341, -7.75], [-10.366, 6.746, -7.445], [-8.357, 3.49, -6.666], [-8.226, 0.934, -6.613], [-4.177, 3.3, -6.592], [-4.112, 0.755, -6.626], [-12.418, 3.373, -6.607], [-12.603, 0.779, -6.66], [-4.17, 0.003, -4.214], [-4.17, 4.226, -4.214], [-12.511, 0.003, -4.214], [-12.511, 4.226, -4.214], [-8.341, 0.003, -4.214], [-8.341, 4.226, -4.214], [-6.256, 3.392, -3.01], [-6.256, 0.837, -3.01], [-2.085, 3.392, -3.01], [-2.085, 0.837, -3.01], [-10.426, 3.392, -3.01], [-10.426, 0.837, -3.01], [-2.085, 0.003, -0.602], [-2.085, 4.226, -0.602], [-10.426, 0.003, -0.602], [-10.426, 4.226, -0.602], [-6.256, 0.003, -0.602], [-6.256, 4.226, -0.602], [-4.17, 3.392, 0.602], [-4.17, 0.837, 0.602], [-12.511, 3.392, 0.602], [-12.511, 0.837, 0.602], [-8.341, 3.392, 0.602], [-8.341, 0.837, 0.602], [-12.511, 0.003, 3.01], [-12.511, 4.226, 3.01], [-8.341, 0.003, 3.01], [-8.341, 4.226, 3.01], [-4.17, 0.003, 3.01], [-4.17, 4.226, 3.01], [-2.085, 3.392, 4.214], [-2.085, 0.837, 4.214], [-10.426, 3.392, 4.214], [-10.426, 0.837, 4.214], [-6.256, 3.392, 4.214], [-6.256, 0.837, 4.214], [-10.364, 0.018, 6.621], [-10.384, 4.247, 6.572], [-6.342, 0.002, 6.604], [-6.268, 4.232, 6.608], [-2.078, -0.005, 6.607], [-2.073, 4.219, 6.646], [-4.218, 0.858, 7.719], [-12.445, 3.372, 7.748], [-8.349, 3.36, 7.776], [-12.482, 0.83, 7.766], [-4.189, 3.408, 7.801], [-8.338, 0.814, 7.973], [-4.316, 0.056, 10.09], [-12.23, 4.225, 10.121], [-8.326, 4.212, 10.148], [-12.422, 6.765, 10.166], [-4.252, 4.277, 10.224], [-8.332, 6.737, 10.428], [-2.114, 1.083, 10.97], [-1.989, 3.603, 11.126], [-6.254, 3.302, 11.444], [-10.254, 3.328, 11.609], [-10.48, 0.782, 11.603], [-6.176, 0.721, 11.682], [-1.065, 5.002, 13.042], [-2.572, 0.331, 13.248], [-7.904, 3.591, 13.397], [-10.93, 0.151, 14.052], [-5.337, 0.196, 14.113], [-4.694, 3.585, 14.476], [-11.014, 3.526, 14.52], [-7.846, 2.035, 15.131], [-1.509, 5.1, 15.144], [-7.909, 5.119, 15.19], [-1.711, 1.872, 15.453], [-2.945, 0.002, 15.922], [-9.032, 0.226, 15.954], [-5.606, 2.123, 16.086], [-5.658, 5.046, 16.07], [-11.978, 2.01, 16.075], [-3.07, 3.624, 16.109], [-11.84, 5.049, 16.126], [-9.451, 3.498, 16.241], [-6.868, 0.197, 17.004], [-0.663, 0.092, 17.005], [-7.147, 3.555, 17.186], [-0.803, 3.592, 17.235], [-10.125, 5.239, 17.923], [-3.91, 1.885, 17.886], [-10.182, 1.83, 17.884], [-3.924, 5.28, 17.863], [-8.746, 3.509, 18.911], [-2.505, 3.583, 18.849], [-8.74, 0.188, 18.752], [-2.497, 0.174, 18.734], [-12.42, 5.319, 18.864], [-6.176, 5.307, 18.825], [-12.431, 1.784, 18.835], [-6.167, 1.826, 18.836], [-11.041, 3.543, 19.845], [-4.779, 3.566, 19.83], [-10.952, 0.172, 19.836], [-4.722, 0.172, 19.814], [-7.872, 5.248, 20.594], [-1.606, 5.261, 20.616], [-7.858, 1.86, 20.616], [-1.608, 1.855, 20.595], [-9.299, 3.552, 21.586], [-3.021, 3.556, 21.553], [-9.261, 0.166, 21.55], [-3.022, 0.173, 21.54], [-11.862, 5.291, 21.587], [-5.61, 5.275, 21.568], [-11.855, 1.819, 21.588], [-5.604, 1.837, 21.566], [-0.746, 3.549, 22.551], [-7.022, 3.561, 22.541], [-0.793, 0.18, 22.58], [-7.034, 0.159, 22.584], [-10.145, 5.256, 23.321], [-3.927, 5.255, 23.329], [-10.145, 1.864, 23.363], [-3.896, 1.858, 23.312], [-8.728, 3.602, 24.294], [-2.484, 3.555, 24.28], [-8.745, 0.146, 24.325], [-2.504, 0.163, 24.319], [-12.389, 5.274, 24.306], [-6.194, 5.235, 24.321], [-12.43, 1.84, 24.333], [-6.169, 1.833, 24.284], [-10.975, 3.553, 25.259], [-4.752, 3.545, 25.212], [-10.967, 0.169, 25.344], [-4.771, 0.143, 25.285]]}}, {"contact_face": "(102)", "contact_strains_percent": [4.1, -1.7], "area_angstrom2": 84.8, "formula": "Cd43Ir36S43Si40", "electron_barrier_eV": 0.38, "hole_barrier_eV": 1.79, "interface_energy_J_per_m2": 1.79, "rough_electron_barriers_at_the_semiconductors_upper_and_lower_faces_from_the_field_in_its_middle_eV": [0.43, 0.32], "k_mesh": [4, 2, 1], "largest_force_eV_per_angstrom": 0.057, "relaxation_settled": true, "thickest_mixed_layer_angstrom": 0.0, "contact_atoms": 76, "contact_atoms_over_3.6_angstrom_from_the_semiconductors": 54, "structure_from_the_learned_potential": {"lattice_angstrom": [[0.0, 6.778, 0.0], [-12.511, 0.0, 0.0], [-5.153, 1.842, 39.069]], "species": ["Si", "Si", "Si", "Si", "Ir", "Ir", "Si", "Si", "Ir", "Ir", "Ir", "Ir", "Si", "Si", "Ir", "Ir", "Si", "Si", "Si", "Si", "Ir", "Si", "Ir", "Si", "Cd", "S", "S", "S", "S", "Cd", "Cd", "Cd", "Cd", "Cd", "S", "Cd", "S", "S", "S", "S", "S", "Cd", "Cd", "Cd", "Cd", "S", "Cd", "S", "Cd", "S", "Cd", "S", "Cd", "S", "Cd", "S", "Cd", "S", "Cd", "S", "Cd", "S", "Cd", "S", "Cd", "S", "Cd", "S", "Cd", "S", "Cd", "S", "Cd", "S", "Cd", "S", "Cd", "S", "Cd", "S", "Cd", "S", "Cd", "S", "Cd", "S", "Cd", "S", "Cd", "S", "Cd", "S", "Cd", "Cd", "S", "Cd", "S", "S", "S", "S", "Cd", "S", "Cd", "Cd", "Cd", "S", "S", "Cd", "Cd", "S", "Si", "Ir", "Ir", "Si", "Si", "Si", "Si", "Si", "Si", "Ir", "Ir", "Si", "Ir", "Ir", "Ir", "Ir", "Si", "Si", "Ir", "Ir", "Si", "Si", "Si", "Si", "Ir", "Ir", "Si", "Si", "Ir", "Ir", "Ir", "Ir", "Si", "Si", "Ir", "Ir", "Si", "Si", "Si", "Si", "Ir", "Ir", "Si", "Si", "Ir", "Ir", "Ir", "Ir", "Si", "Si", "Ir", "Ir"], "cartesian_positions_angstrom": [[-1.007, 3.932, -17.083], [-1.052, 0.525, -17.01], [-11.408, 5.619, -16.933], [-11.343, 2.27, -16.845], [-9.39, 3.896, -16.826], [-9.463, 0.607, -16.809], [-4.442, 0.558, -16.519], [-4.495, 3.891, -16.484], [-6.835, 0.377, -15.883], [-6.871, 4.02, -15.734], [-0.865, 5.531, -15.316], [-0.755, 2.318, -15.268], [-3.062, 2.38, -14.837], [-3.276, 5.54, -14.736], [-10.678, 5.475, -14.689], [-10.562, 2.492, -14.551], [-8.88, 0.222, -14.587], [-8.793, 4.149, -14.426], [-6.594, 2.156, -14.317], [-5.977, 5.667, -14.247], [-4.637, 0.76, -14.093], [-11.915, 0.586, -14.009], [-4.726, 3.737, -13.979], [-12.295, 3.95, -13.729], [-1.95, 0.566, -13.162], [-8.662, 1.763, -13.094], [-8.282, 4.439, -11.599], [-4.192, 4.129, -11.608], [-0.011, 4.157, -11.516], [-4.362, 6.742, -11.464], [-12.208, 6.789, -11.419], [-8.322, 6.818, -10.943], [-10.281, 3.505, -10.344], [-6.27, 3.516, -10.291], [-2.04, 0.73, -10.33], [-2.181, 3.284, -10.333], [-6.204, 0.96, -10.037], [-10.425, 0.967, -9.978], [-2.092, 4.182, -7.938], [-10.437, 4.242, -7.88], [-6.256, 4.251, -7.84], [-2.09, 6.735, -7.861], [-6.232, 6.79, -7.668], [-10.453, 6.768, -7.618], [-8.353, 3.444, -6.627], [-8.338, 0.885, -6.574], [-4.163, 3.419, -6.626], [-4.106, 0.856, -6.609], [-12.526, 3.419, -6.634], [-12.583, 0.856, -6.603], [-4.17, 0.003, -4.214], [-4.17, 4.226, -4.214], [-12.511, 0.003, -4.214], [-12.511, 4.226, -4.214], [-8.341, 0.003, -4.214], [-8.341, 4.226, -4.214], [-6.256, 3.392, -3.01], [-6.256, 0.837, -3.01], [-2.085, 3.392, -3.01], [-2.085, 0.837, -3.01], [-10.426, 3.392, -3.01], [-10.426, 0.837, -3.01], [-2.085, 0.003, -0.602], [-2.085, 4.226, -0.602], [-10.426, 0.003, -0.602], [-10.426, 4.226, -0.602], [-6.256, 0.003, -0.602], [-6.256, 4.226, -0.602], [-4.17, 3.392, 0.602], [-4.17, 0.837, 0.602], [-12.511, 3.392, 0.602], [-12.511, 0.837, 0.602], [-8.341, 3.392, 0.602], [-8.341, 0.837, 0.602], [-12.511, 0.003, 3.01], [-12.511, 4.226, 3.01], [-8.341, 0.003, 3.01], [-8.341, 4.226, 3.01], [-4.17, 0.003, 3.01], [-4.17, 4.226, 3.01], [-2.085, 3.392, 4.214], [-2.085, 0.837, 4.214], [-10.426, 3.392, 4.214], [-10.426, 0.837, 4.214], [-6.256, 3.392, 4.214], [-6.256, 0.837, 4.214], [-10.376, 0.022, 6.625], [-10.388, 4.236, 6.615], [-6.242, 0.027, 6.627], [-6.275, 4.247, 6.591], [-2.103, 0.022, 6.628], [-2.122, 4.242, 6.594], [-12.513, 3.386, 7.688], [-4.207, 3.396, 7.772], [-12.496, 0.838, 7.798], [-8.312, 3.411, 7.857], [-8.304, 0.848, 7.88], [-4.174, 0.841, 7.893], [-0.164, 4.256, 10.08], [-4.319, 4.254, 10.159], [-12.442, 6.762, 10.2], [-8.333, 4.23, 10.263], [-8.352, 6.763, 10.29], [-4.267, 6.78, 10.313], [-10.621, 3.566, 11.295], [-10.437, 0.952, 11.35], [-2.055, 0.89, 11.341], [-2.219, 3.533, 11.375], [-6.281, 3.523, 11.652], [-6.278, 0.85, 11.672], [-2.182, 0.662, 13.527], [-9.859, 0.856, 13.696], [-9.854, 3.846, 13.854], [-5.757, 0.626, 13.919], [-2.582, 4.073, 13.892], [-8.555, 5.729, 13.964], [-5.436, 4.069, 14.113], [-8.05, 2.402, 14.248], [-11.339, 5.729, 14.359], [-3.905, 5.994, 14.399], [-3.928, 2.117, 14.42], [-11.549, 2.354, 14.441], [-1.158, 5.811, 15.03], [-1.244, 2.319, 15.092], [-7.633, 0.508, 15.437], [-7.644, 4.227, 15.587], [-10.079, 0.694, 16.148], [-10.02, 4.066, 16.248], [-5.041, 4.076, 16.481], [-5.151, 0.687, 16.539], [-3.132, 5.773, 16.614], [-3.193, 2.364, 16.661], [-0.959, 4.079, 16.765], [-0.977, 0.664, 16.803], [-11.593, 2.387, 16.926], [-11.569, 5.757, 16.89], [-6.594, 2.401, 17.2], [-6.566, 5.759, 17.25], [-8.932, 2.341, 17.771], [-8.941, 5.808, 17.788], [-2.966, 0.661, 18.284], [-2.944, 4.093, 18.286], [-5.325, 0.701, 18.935], [-5.313, 4.067, 18.935], [-0.32, 0.692, 19.131], [-0.284, 4.066, 19.123], [-10.902, 2.365, 19.29], [-10.9, 5.765, 19.257], [-8.757, 0.683, 19.515], [-8.744, 4.075, 19.46], [-6.859, 2.383, 19.668], [-6.843, 5.775, 19.653], [-1.865, 2.393, 19.818], [-1.827, 5.754, 19.838], [-4.227, 2.419, 20.533], [-4.202, 5.75, 20.517], [-10.727, 0.651, 20.972], [-10.707, 4.082, 21.003], [-0.595, 0.686, 21.543], [-0.531, 4.072, 21.567], [-8.11, 0.662, 21.893], [-8.025, 4.094, 21.841]]}, "structure_relaxed_in_r2scan": {"lattice_angstrom": [[0.0, 6.778, 0.0], [-12.511, 0.0, 0.0], [-5.121, 1.873, 39.119]], "species": ["Si", "Si", "Si", "Si", "Ir", "Ir", "Si", "Si", "Ir", "Ir", "Ir", "Ir", "Si", "Si", "Ir", "Ir", "Si", "Si", "Si", "Si", "Ir", "Si", "Ir", "Si", "Cd", "S", "S", "S", "S", "Cd", "Cd", "Cd", "Cd", "Cd", "S", "Cd", "S", "S", "S", "S", "S", "Cd", "Cd", "Cd", "Cd", "S", "Cd", "S", "Cd", "S", "Cd", "S", "Cd", "S", "Cd", "S", "Cd", "S", "Cd", "S", "Cd", "S", "Cd", "S", "Cd", "S", "Cd", "S", "Cd", "S", "Cd", "S", "Cd", "S", "Cd", "S", "Cd", "S", "Cd", "S", "Cd", "S", "Cd", "S", "Cd", "S", "Cd", "S", "Cd", "S", "Cd", "S", "Cd", "Cd", "S", "Cd", "S", "S", "S", "S", "Cd", "S", "Cd", "Cd", "Cd", "S", "S", "Cd", "Cd", "S", "Si", "Ir", "Ir", "Si", "Si", "Si", "Si", "Si", "Si", "Ir", "Ir", "Si", "Ir", "Ir", "Ir", "Ir", "Si", "Si", "Ir", "Ir", "Si", "Si", "Si", "Si", "Ir", "Ir", "Si", "Si", "Ir", "Ir", "Ir", "Ir", "Si", "Si", "Ir", "Ir", "Si", "Si", "Si", "Si", "Ir", "Ir", "Si", "Si", "Ir", "Ir", "Ir", "Ir", "Si", "Si", "Ir", "Ir"], "cartesian_positions_angstrom": [[-1.006, 3.927, -17.138], [-1.046, 0.536, -17.038], [-11.416, 5.62, -16.934], [-11.351, 2.271, -16.814], [-9.401, 3.877, -16.848], [-9.46, 0.624, -16.831], [-4.433, 0.539, -16.54], [-4.494, 3.902, -16.502], [-6.814, 0.378, -15.949], [-6.857, 4.018, -15.771], [-0.889, 5.507, -15.329], [-0.792, 2.346, -15.286], [-3.104, 2.36, -14.907], [-3.281, 5.538, -14.772], [-10.666, 5.5, -14.703], [-10.6, 2.572, -14.512], [-8.823, 0.196, -14.62], [-8.779, 4.166, -14.459], [-6.589, 2.141, -14.364], [-6.053, 5.66, -14.218], [-4.636, 0.729, -14.1], [-11.882, 0.616, -13.961], [-4.716, 3.738, -13.979], [-12.315, 3.992, -13.716], [-1.96, 0.612, -13.213], [-8.663, 1.729, -13.128], [-8.273, 4.403, -11.632], [-4.158, 4.157, -11.633], [-0.019, 4.198, -11.499], [-4.272, 6.788, -11.475], [-12.307, 6.868, -11.387], [-8.303, 6.815, -11.048], [-10.291, 3.502, -10.37], [-6.25, 3.49, -10.351], [-2.046, 0.769, -10.199], [-2.176, 3.304, -10.316], [-6.19, 0.941, -10.076], [-10.402, 0.958, -10.013], [-2.088, 4.193, -7.904], [-10.423, 4.246, -7.887], [-6.248, 4.248, -7.872], [-2.081, 6.74, -7.794], [-6.228, 6.787, -7.721], [-10.432, 6.776, -7.666], [-8.336, 3.437, -6.644], [-8.323, 0.879, -6.578], [-4.171, 3.416, -6.637], [-4.131, 0.859, -6.59], [-12.508, 3.417, -6.647], [-12.541, 0.86, -6.585], [-4.17, 0.003, -4.214], [-4.17, 4.226, -4.214], [-12.511, 0.003, -4.214], [-12.511, 4.226, -4.214], [-8.341, 0.003, -4.214], [-8.341, 4.226, -4.214], [-6.256, 3.392, -3.01], [-6.256, 0.837, -3.01], [-2.085, 3.392, -3.01], [-2.085, 0.837, -3.01], [-10.426, 3.392, -3.01], [-10.426, 0.837, -3.01], [-2.085, 0.003, -0.602], [-2.085, 4.226, -0.602], [-10.426, 0.003, -0.602], [-10.426, 4.226, -0.602], [-6.256, 0.003, -0.602], [-6.256, 4.226, -0.602], [-4.17, 3.392, 0.602], [-4.17, 0.837, 0.602], [-12.511, 3.392, 0.602], [-12.511, 0.837, 0.602], [-8.341, 3.392, 0.602], [-8.341, 0.837, 0.602], [-12.511, 0.003, 3.01], [-12.511, 4.226, 3.01], [-8.341, 0.003, 3.01], [-8.341, 4.226, 3.01], [-4.17, 0.003, 3.01], [-4.17, 4.226, 3.01], [-2.085, 3.392, 4.214], [-2.085, 0.837, 4.214], [-10.426, 3.392, 4.214], [-10.426, 0.837, 4.214], [-6.256, 3.392, 4.214], [-6.256, 0.837, 4.214], [-10.378, -0.004, 6.627], [-10.415, 4.214, 6.617], [-6.264, -0.004, 6.622], [-6.286, 4.22, 6.597], [-2.103, -0.014, 6.617], [-2.135, 4.211, 6.601], [-12.534, 3.344, 7.708], [-4.218, 3.342, 7.779], [-12.504, 0.803, 7.786], [-8.336, 3.361, 7.837], [-8.314, 0.806, 7.895], [-4.181, 0.794, 7.86], [-0.175, 4.192, 10.095], [-4.352, 4.165, 10.165], [-12.478, 6.696, 10.18], [-8.36, 4.19, 10.225], [-8.327, 6.724, 10.34], [-4.259, 6.691, 10.265], [-10.607, 3.493, 11.317], [-10.472, 0.888, 11.325], [-2.084, 0.852, 11.296], [-2.234, 3.523, 11.414], [-6.333, 3.416, 11.642], [-6.22, 0.744, 11.64], [-2.207, 0.669, 13.479], [-9.864, 0.798, 13.638], [-9.896, 4.039, 13.852], [-5.742, 0.679, 13.951], [-2.524, 4.088, 13.93], [-8.247, 5.788, 14.053], [-5.508, 4.06, 14.134], [-7.996, 2.554, 13.869], [-11.358, 5.833, 14.431], [-3.931, 5.977, 14.378], [-3.905, 2.158, 14.386], [-11.423, 2.39, 14.497], [-1.166, 5.921, 15.029], [-1.186, 2.245, 15.051], [-7.662, 0.811, 15.398], [-7.674, 4.104, 15.625], [-10.042, 0.74, 16.118], [-10.07, 4.094, 16.247], [-5.07, 4.054, 16.498], [-5.188, 0.762, 16.539], [-3.185, 5.802, 16.598], [-3.156, 2.39, 16.63], [-0.965, 4.093, 16.731], [-1.012, 0.7, 16.864], [-11.585, 2.367, 16.94], [-11.568, 5.854, 16.904], [-6.612, 2.422, 17.302], [-6.562, 5.792, 17.24], [-8.937, 2.355, 17.807], [-8.918, 5.865, 17.762], [-2.969, 0.685, 18.289], [-2.923, 4.12, 18.264], [-5.312, 0.722, 18.95], [-5.275, 4.102, 18.93], [-0.313, 0.743, 19.157], [-0.256, 4.082, 19.107], [-10.878, 2.39, 19.306], [-10.884, 5.803, 19.24], [-8.744, 0.706, 19.556], [-8.746, 4.109, 19.476], [-6.852, 2.438, 19.707], [-6.838, 5.773, 19.658], [-1.864, 2.436, 19.859], [-1.817, 5.779, 19.873], [-4.21, 2.467, 20.571], [-4.192, 5.76, 20.528], [-10.709, 0.646, 20.994], [-10.687, 4.144, 20.998], [-0.572, 0.716, 21.555], [-0.487, 4.104, 21.548], [-8.074, 0.683, 21.898], [-8.024, 4.132, 21.852]]}}], "notes_on_the_results": {"notes": ["in cell 2 the two interfaces together are rich in the semiconductor's anions, as the search could choose among a face's endings and add atoms; a real contact with fewer to draw on could have another barrier", "the search could add or remove atoms at the chemical potentials given, as if from a reservoir, and the interface energy includes what that gained; had the two crystals been their only source, with pure elements left over, the same cells would give 1.96 J/m², or less if those elements reacted in turn", "the learned potential has this contact's own cell up to 5% from r²SCAN's, so its choice of cells, and the strain energy that the interface energy rests on, are less sure", "the calculated gap is 0.2 to 0.4 eV narrower than the measured one"]}, "run_times": ["structure search with the learned potential PET-MAD, 3 runs (120 to 170 atoms): 781 to 1,151 s each on 16 vCPUs (AMD EPYC).", "r²SCAN relaxation in our DFT code, 3 runs (120 to 170 atoms): 173 to 470 s each on 16 vCPUs (AMD EPYC).", "r²SCAN single point in our DFT code (120 atoms): 377 s on 16 vCPUs (AMD EPYC).", "r²SCAN single point in our DFT code, 2 runs (162 to 170 atoms): 161 to 569 s each on 16 vCPUs (AMD EPYC, Intel Xeon)."]}